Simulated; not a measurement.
{"formula": "PaGeSe3", "space_group": "Pmc2_1", "property": "refractive index and optical absorption", "method": {"name": "r²SCAN+rVV10 by independent particles, moved to HSE06's gap, without excitons, local fields, phonons or spin–orbit coupling", "program": "dft", "known_error": "We have no test on magnets, and in our tests on 54 other crystals with direct gaps over 1.2 eV, it missed the refractive index measured below the gap by 3% on average."}, "notes": ["In a magnet one shift for all transitions is crude, and those within an ion's own shell, which colour many such crystals, are missing. Local fields would lower the index and the absorption most for light polarised perpendicular to its layers. In our tests on four layered semiconductors, that index less the one within the layers was 0.2 to 0.6 too high, so a large birefringence may be half the real one, and a small one many times too small or of the wrong sign. With Pa, spin–orbit coupling could lower the edge by anything from almost nothing to about 1.2 eV, and no value from this spectrum is corrected for that. If p, d or f levels of Pa form a band edge, spin–orbit coupling mixes them, which can brighten a weak or forbidden transition, though not one that parity forbids, and can shrink the spread between polarisations. r²SCAN+rVV10 misplaces the f levels of Pa, so the transitions from or to them are unreliable.", "Spin–orbit coupling, which is left out, splits a partly filled f shell, and may change the gap and this spectrum markedly.", "The onsets share the error of HSE06's gap. We have no test on such magnets, and in our tests on four magnetic dioxides of actinides HSE06 missed the measured gap by 0.3 eV on average.", "The remaining notes are on the crystal's structure and ground state.", "Few compounds of Pa have been made, so a missing competing phase is likelier than usual.", "A partly filled 5f shell has several states in r²SCAN, and a calculation can end in one that is up to 0.1 eV per atom above the lowest, with another gap and another ranking of the magnetic orders.", "r²SCAN puts the filled 5f levels of protactinium too high and the empty ones too low, so the real gap may be much wider than r²SCAN's.", "The ground state's band edges weren't searched for again with spin–orbit coupling, so its gap with that may be too wide. The ground state's two gaps alone don't show whether spin–orbit coupling has inverted the bands.", "r²SCAN+rVV10 can choose the wrong magnetic order, or give one to a crystal that really has none."], "caution": "The crystal's structure or ground state is in some doubt; see the notes after the results.", "structure": {"cell": {"a": 3.738, "b": 11.161, "c": 6.851}, "sites": [["Pa", "2a", 0, 0.1216, 0], ["Ge", "2b", 0.5, 0.3746, 0.2644], ["Se", "2a", 0, 0.2368, 0.3774], ["Se", "2b", 0.5, 0.0274, 0.7077], ["Se", "2b", 0.5, 0.3098, 0.9149]], "relaxed_in": "r²SCAN+rVV10", "starting_structure": "a calculated one from the Alexandria database"}, "values": {"refractive_index_at_long_wavelengths": 3.5, "electronic_permittivity": 12.2, "refractive_index_at_589_nm": 3.23, "refractive_index_at_589_nm_by_polarisation": {"along a": 3.24, "along b": 3.34, "along c": 3.09}, "birefringence_at_long_wavelengths": 0.738, "birefringence_at_589_nm": 0.25, "abbe_number": null, "onset_of_direct_absorption_at_1_per_μm_eV": 0.59, "onset_above_band_gap_eV": 0.03, "onset_of_direct_absorption_at_10_per_μm_eV": 1.09, "direct_absorption_at_589_nm_per_μm": 14, "efficiency_of_an_ideal_solar_cell_0.5_μm_thick_by_direct_absorption_percent": 16.7}, "ground_state": {"method": "r²SCAN+rVV10", "program": "dft", "energy_above_hull_meV_per_atom": 90, "magnetic_order": "antiferromagnetic"}, "notes_on_the_results": {"notes": ["Every transition is moved up by 0.19 eV, which makes the least direct gap 0.59 eV, as in HSE06. The band gap in HSE06 is 0.56 eV, and without phonons nothing is absorbed between the two.", "The transition across r²SCAN+rVV10's least direct gap is weak: its Kane energy 2|p|²/m is 0.18 eV, as a mean over polarisations (0.00 along a, 0.18 along b and 0.35 along c). Several states lie at each end, and the Kane energy is summed over those at one end. The first transition at that point whose mean Kane energy is 1 eV or more lies 2.27 eV higher.", "Some polarisation reaches 1 per μm at 0.59 eV, and at 0.72 eV all of them do, a spread of 0.13 eV. By axis, it is first reached at 0.72 eV along a, 0.60 eV along b and 0.59 eV along c.", "Up to 8 eV, the mean ε₂, smoothed by 0.1 eV, has peaks of 7.4 at 1.2 eV, 8.0 at 4.0 eV and 10 at 5.4 eV.", "Light of 589 nm lies above the direct gap, so the index there is the real part of a complex one, which we haven't tested and which can change fast with the wavelength. The mean index doesn't rise from 656 nm to 486, where it is 3.20 and 3.13, so it has no Abbe number.", "Sunlight (AM1.5G) offers 64.5 mA/cm² above the band gap of 0.56 eV, of which a film 500 nm thick on a mirror, with no reflection at its front, absorbs 62.1. With only the radiative loss of a perfect absorber with that gap, a film's efficiency would be 16.7%.", "The remaining notes are on the crystal's structure and ground state.", "The ground state's moments on protactinium are the spins alone, without the orbital moments that spin–orbit coupling brings. The real moments on protactinium, and their order, may be quite different, or they may vanish."]}, "run_times": {"this_property": ["HSE06 single point with band energies, 2 runs (20 atoms, 18 k-points, bands at 7 k-points, spin-polarised): 7.7 to 24 min each on 32 vCPUs (Intel Xeon).", "PBEsol+U single point, 2 runs (20 atoms, 8 k-points, spin-polarised): 83 s to 7.3 min each on 4 vCPUs (Intel Xeon).", "PBEsol+U search for the lowest filling of the orbitals (20 atoms, 8 k-points, spin-polarised, light settings): 7.2 min on 16 vCPUs (Intel Xeon).", "r²SCAN+rVV10 single point with independent-particle optics, 2 runs (20 atoms, 168 k-points, spin-polarised): 2.9 min (1 k-point for the optics, 74 empty bands) and 52 min (149 empty bands, k·p interpolation between the k-points) on 16 vCPUs.", "Together these used 34 vCPU-hours."]}}